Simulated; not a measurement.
{"formula": "Hf2ZrPt", "space_group": "P4/mmm", "property": "optical response and colour of a metal", "method": {"name": "r²SCAN", "program": "dft", "known_error": "In our tests on 21 metals, its reflectance near 633 nm missed the measured one by 4 percentage points in the median, but by 19 to 28 in copper, TiN and AuAl₂, and in an earlier test by 38 in VN."}, "notes": ["The spectrum is that of independent particles, without local fields or spin–orbit coupling. The free electrons' damping isn't calculated, but taken as 0.1 eV. The transitions between bands are smeared by 0.1 eV, and their lifetimes, which would smooth peaks and dips, are left out.", "A reflectance is a flat surface's at normal incidence, and the colour is that of its mirror reflection in daylight. They and ε are means over polarisations. The film is free-standing and has that mean ε, and the sunlight is AM1.5G. The sphere is far smaller than the wavelength, and a value for a range is a mean over photon energy.", "The lowest plasmon is taken as the first energy at which ε₁ rises through zero with an ε₂ under 2, or under 5 if that zero is sharp. The strongest peak of energy loss can lie far higher. Over 8 eV ε₁ often grazes zero, so the plasmon can be many eV wide, and another zero could have counted. Its energy hasn't been tested against measurement."], "structure": {"cell": {"a": 3.324, "c": 7.306}, "sites": [["Hf", "2g", 0, 0, 0.2778], ["Zr", "1c", 0.5, 0.5, 0], ["Pt", "1d", 0.5, 0.5, 0.5]], "relaxed_in": "r²SCAN", "starting_structure": "a calculated one from the Alexandria database"}, "values": {"unscreened_plasma_energy_of_free_electrons_eV": 4.24, "least_unscreened_plasma_energy_over_polarisations_eV": 3.63, "polarisation_of_plasmon_and_onset": "across c", "lowest_plasmon_eV": 12.96, "interband_onset_eV": null, "reflectance_percent": {"450 nm": 55, "550 nm": 63, "633 nm": 66, "650 nm": 66}, "permittivity_at_633_nm": {"ε1": -11, "ε2": 26}, "interband_ε2": {"0.5 eV": 90, "0.75 eV": 61, "1 eV": 38, "1.25 eV": 29, "1.5 eV": 31, "2 eV": 24, "3 eV": 12, "5 eV": 12}, "plasmonic_quality_−ε1/ε2_at_633_nm": 0.41, "colour_CIELAB": {"L*": 83, "a*": 0, "b*": 7, "C*": 7}, "sunlight_absorbed_by_an_opaque_piece_percent": 37, "daylight_through_a_10_nm_film_percent": 21, "width_of_hyperbolic_range_eV": 0.0, "absorption_of_a_small_sphere_in_water_um2_per_um3": {"400 to 700 nm": 16, "700 to 1350 nm": 4.4}, "mean_interband_ε2_from_800_to_2500_nm": 46}, "ground_state": {"method": "r²SCAN", "program": "dft", "energy_above_hull_meV_per_atom": 74, "magnetic_order": "none"}, "notes_on_the_results": {"notes": ["The free electrons' plasma energy is 4.24 eV (4.5 across c and 3.6 along c). The plasmon is given for light polarised across c, where the crystal conducts best. That polarisation's ε₁ first rises through zero at 1.37 eV, but with an ε₂ of 33 that is too damped to count as a plasmon. The lowest zero that is sharp, or has little loss, is the plasmon at 12.96 eV.", "Up to 8 eV, the mean ε₂ of the transitions between bands has a local peak of 14 at 5.2 eV. For light polarised across c, the ε₂ of the transitions between bands is already over 1 at 0.3 eV, the lowest energy that is looked at, so no onset is given. A clear window, in which it stays under 1 just above the plasmon, is looked for only where the plasmon lies under 5 eV.", "At 633 nm, depending on the polarisation, it reflects 69% across c and 60% along c, a contrast of 8 points by the unrounded values.", "Between 0.5 and 5 eV, a small sphere of it in water absorbs with its most prominent peak at 3.77 eV, where its cross-section for each volume is 44 μm² per μm³ and ε is −0.49 + 6.9i for the polarisation that absorbs most. The sphere's plasmon needs ε₁ near −3.5 and a small ε₂.", "From 2.45 eV to 2.91 eV, ε₁ is negative for one polarisation and positive for another, and that is the widest of several such stretches. But to count as hyperbolic it has to be larger in size than ε₂ in both, and no such range is 0.05 eV wide. Within that stretch it comes nearest at 2.60 eV, where ε is −6.4 + 13i across c and 1.3 + 15i along c."]}, "run_times": {"this_property": ["r²SCAN single point with independent-particle optics (4 atoms, 726 k-points, 363-point k-mesh for the optics, 86 bands, k·p interpolation between the k-points): 58 s on 4 vCPUs (AMD EPYC)."]}}